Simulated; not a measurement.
{"formula": "Cd2Sn3O8", "space_group": "C2/m", "property": "Bader charges", "method": {"name": "r²SCAN, with Bader's analysis of the density", "program": "our DFT code", "known_error": "In our tests on over 100 crystals, our DFT code's and VASP's mean charges of an element differed by 0.01 e in the median, and by about 0.3 e at most, in perchlorates, where our DFT code's match a calculation with all the electrons."}, "notes": ["A Bader charge is not an oxidation state: in a salt it's usually smaller, and in an alloy it also counts how the atoms share the space.", "Our own script averages the atoms' charges, and gives any maximum of the density on a bond between two like atoms of a non-metal or metalloid to those atoms.", "The values leave out spin–orbit coupling.", "The remaining notes are on the crystal's structure and ground state.", "The gap of an oxide of Zn, Cd, In or tetravalent Sn in r²SCAN is often half the real one."], "values": {"mean_charges_e": {"Cd": 1.37, "Sn": 2.52, "O": -1.29}, "mean_basin_volumes_Å3": {"Cd": 16.3, "Sn": 10.1, "O": 14.2}}, "structure": {"cell": {"a": 10.9, "b": 6.31, "c": 5.377, "beta": 107.23}, "sites": [["Cd", "4i", 0.2858, 0, 0.867], ["Sn", "2a", 0, 0, 0], ["Sn", "4h", 0, 0.2588, 0.5], ["O", "4i", 0.1005, 0, 0.3953], ["O", "4i", 0.3939, 0, 0.5807], ["O", "8j", 0.1122, 0.222, 0.8841]], "relaxed_in": "r²SCAN", "starting_structure": "a calculated one from the Alexandria database"}, "ground_state": {"method": "r²SCAN", "program": "our DFT code", "energy_above_hull_meV_per_atom": 41, "magnetic_order": "none"}, "run_times": {"this_property": ["Our DFT code, r²SCAN single point with Bader charges (13 atoms, 216 k-points): 29 s on 4 vCPUs (Intel Xeon)."]}}